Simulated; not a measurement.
{"formula": "Sr2IrO4", "space_group": "I4_1/acd", "property": "phonon-limited electrical resistivity", "method": {"name": "An attempt at harmonic phonons and their coupling to each spin's electrons by linear response in PBEsol, without spin–orbit coupling", "program": "dft", "known_error": "It leaves out magnons and disorder of the spins, and in our tests it gave 0.24 to 0.79 times the measured resistivities of seven magnets that are ordered at 300 K, and Fe's current a polarisation of 21%, against 77% measured in a film (arXiv:2412.20531)."}, "notes": ["It's in PBEsol since we don't run r²SCAN's linear response on magnets.", "The remaining notes are on the crystal's structure and ground state.", "Without a U, r²SCAN can turn an insulating oxide or halide with moments into a metal.", "The magnetic orders were compared without spin–orbit coupling, which is strong on Ir, and can change which is lowest.", "r²SCAN can give a metal moments that are too large, or that the real one lacks, and can choose the wrong order."], "caution": "The crystal's structure or ground state is in some doubt; see the notes after the results.", "values": {"resistivity_300K_microohm_cm": null}, "structure": {"origin_choice": 2, "cell": {"a": 5.475, "c": 25.923}, "sites": [["Sr", "16d", 0, 0.25, 0.0504], ["Ir", "8a", 0, 0.25, 0.375], ["O", "16d", 0, 0.25, 0.2952], ["O", "16f", 0.1963, 0.4463, 0.125]], "relaxed_in": "r²SCAN", "starting_structure": "a measured one from the Crystallography Open Database"}, "measured": ["The measured Néel temperature is 240 K, by neutron diffraction, on an array of single crystals (Calder et al., arXiv:1808.10861, 2018)."], "ground_state": {"method": "r²SCAN", "program": "dft", "energy_above_hull_meV_per_atom": 7, "magnetic_order": "ferromagnetic", "kind_of_order_is_decided_in_this_method": false}, "notes_on_the_results": {"notes": ["No value is given. PBEsol loses its moments, so the response would be of another state than the ground state's. Either state may be the real one.", "The remaining notes are on the crystal's structure and ground state.", "The magnetic order is undecided, since the lowest states are too close to rank with confidence.", "The Ir ions lie on a symmetry axis and, by a rough count from the net moment, may have their d level partly filled. Uniform strains that split it led to no clearly lower state, but no run started from a Jahn–Teller distortion that alternates from ion to ion. So r²SCAN could have missed a gap that needs such a distortion, or an order of the orbitals or charges.", "The ground state's Fermi level lies about 0.7 eV below a gap of about 0.8 eV, with 4 holes between them for every 28 atoms.", "Spin–orbit coupling takes the ground state's largest spin moment from 0.46 to 0.09 μB."]}, "run_times": {"this_property": ["PBEsol single point, 2 runs (28 atoms): 18 s (25 k-points, spin-polarised) and 22 s (243 k-points) on 4 vCPUs (AMD EPYC).", "PBEsol single point (28 atoms, 243 k-points, spin-polarised): 18 s on 16 vCPUs (AMD EPYC).", "PBEsol relaxation (28 atoms, 100 k-points, 6 steps): 14 s on 16 vCPUs (AMD EPYC).", "Together these used 11 vCPU-minutes."]}}